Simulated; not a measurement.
{"series": "Guests put into the same voids of amorphous Cu₅₀Zr₅₀, in which only the guest changes", "guest": "Zr", "host": "amorphous Cu₅₀Zr₅₀", "what": "One extra Zr atom, put in turn into each cell's roomiest void and the roomiest that lies 4.5 Å or more from that, and the lowest way that was found out of the place in which it comes to rest. That can be the site of a host atom, which it has pushed away. These are single hops, often uphill or with neighbours moving too, and not a path across the film.", "method": "Plane-wave PAW DFT in our DFT code, in neutral cells at the host's own lattice, with a Gaussian smearing of 0.1 eV and no vibrational terms. r²SCAN relaxed the atoms to about 0.025 eV/Å, and ran climbing-image elastic bands to 0.06, at the one k-point (¼, ¼, ¼) and without the program's default test that a top has only one unstable direction. Its energies are single points with a search for lower electronic states, on a shifted 2×2×2 mesh, with a smooth cutoff centred on 510 eV, and are extrapolated to no smearing. PBEsol and RPBE have the same structures, scaled to the host's volume in that functional, with no relaxation or search of their own, so a very low barrier can come out negative. They start from r²SCAN's state, or for a foreign guest from V to Ni afresh, with a moment on it.", "search": "The learned potential PET-MAD-S 1.6 let the guest fall, up to six times, to any lower state that it found within 2 Å or behind a barrier under 0.3 eV. It then pulled it in up to 16 directions until it rested in a well 2 Å or more away, and relaxed up to six of those paths. r²SCAN ran up to four of the lowest. From r²SCAN's start, another learned potential then made bands to up to 32 points around the guest, and r²SCAN ran up to three of the lowest. Where r²SCAN met a lower start, both searches proposed again from there, for up to six rounds in all. r²SCAN's lowest band from the last start that moves the guest 1.8 Å or more is given, with any that ends in a well preferred. In 1 of the voids a like guest's result pointed to a much lower path or site, so its path, or its whole structure with this guest in its place, was tried too, with more rounds from any lower start. ", "definitions": "The solution energy is the cell's with the guest, less the host's and that of an atom of the guest's element. Where the host relaxed to a lower state once the guest was taken out, that state is the reference (host_settled_by_eV). The barrier is the path's top over its start, and the top over the element is the sum of those two. Any settling of the glass along the path counts in its top and end. An element's reference is its crystal, relaxed in each functional: hexagonal close-packed Zr. A rate is (kT/h) exp(−barrier/kT), with that prefactor assumed, for a guest that is already at the start. It ignores the hop back, and so is no rate of diffusion. Neighbours lie within 0.45 Å of the sum of the two covalent radii. Charges and volumes are Bader's, and are null where the program warned of unstable basins at or beside the guest, and for Be, whose charges proved erratic. Moments are Hirshfeld's, and in a host that is otherwise no magnet a small one on the cell alone may be an artefact. atoms_near lists those within 3.6 Å of the guest, by their x, y and z from it in Å. band is at the one k-point, and gives each image's distance of the guest from its start in Å, and its energy in eV. Of the other bands, an unfinished one was usually stopped as too high, so its top is no saddle, and one to no well ends under 0.05 eV below its top. band's_warnings are the program's own codes. estimated_change_at_a_relaxed_volume_eV comes from the pressures and the bulk modulus, and isn't included in any value.", "lab_check": "This missed its check. In 16 scored cases in glasses of metals alone, the main method's mean barrier was on average 48% from the measured activation energy of diffusion (Hahn et al., 1987; Dörner and Mehrer, 1991; Sharma et al., 1994; Faupel et al., 2003; Rigoni et al., 2024), and too low in all, where our mark was 20%. So these single hops' barriers and rates shouldn't be taken for those of long-range diffusion. Changes between guests in one glass were off by a mean of 0.18 eV, or 65% of their measured size, and 8 of the 8 over 0.3 eV had the right sign. Ag's mean barrier in CuZr was 32% over a doubtful measurement that we had set aside beforehand. No solution energy was checked.", "known_errors": "Sites differ, so in nitrides and carbides a case's mean solution energy has a standard error of about 0.24 eV (34% of its typical size), and its mean barrier one of 0.23 eV (18%). In other hosts those are 0.16 eV (26%) and 0.18 eV (16%). A missed path leaves a barrier too high, and a missed site leaves a solution energy too high and usually its barrier too low. A settling of the glass that no run exposed counts as binding, and leaves a solution energy too low. The later rounds of the search lowered the first round's top by over 0.1 eV in 161 of 791 voids. In 5% of hops the motion across the top is chiefly the host's, so the barrier of the guest's own step may differ. In 15 cases, a search twice as hard from another seed moved 90 solution energies by a mean of 0.24 eV (31% of their mean size): 22 down and 14 up by over 0.1 eV, and at worst by 2.0. It moved 88 barriers by a mean of 0.29 eV (22% of their mean size): 22 down and 24 up by over 0.1 eV, and at worst by 2.5. It moved those 15 cases' mean barriers by a mean of 0.16 eV (12% of their mean size). Going from the one k-point to the mesh moved 1309 barriers of voids and vacancies by a mean of 0.05 eV (5% of their mean size), and a 3×3×3 mesh then moved 16 voids' barriers by a mean of 0.02 eV (1% of their mean size). VASP's r²SCAN, on the same structures, differed from 23 barriers by a mean of 0.005 eV (0.5% of their mean size). The test of a top's order left 13 voids' barriers unchanged, 12 of them in metallic glasses. Three more, in trial cells of nitrides, gave no comparison, as the repeat found a lower start. No larger cell was tried.", "the_host": {"cells": "3 periodic cells with no surface, chosen from four or five for a low energy and no strong Bragg peak, though so small a cell can be partly ordered or demixed. Learned potentials quenched them from the melt (NEP89, under 1 GPa, at about 1 and 6 K/ps). The learned PET-MAD-S 1.6 annealed each briefly and kept whichever of 530 or more local disturbances, swaps of unlike atoms among them, lowered it, and r²SCAN relaxed it to about zero stress. Such a glass can still settle further, and a deposited film can be more porous, less pure or crystalline.", "atoms_in_a_cell": {"Cu": 50, "Zr": 50}, "in_r²SCAN_without_spin": {"density_g_cm3": 7.39, "one_cell's_rough_bulk_modulus_GPa": 120, "states_at_the_Fermi_level_per_eV_and_atom": 0.82}}, "over_the_voids": {"solution_energy_eV": {"count": 6, "mean": {"r²SCAN": 0.67, "PBEsol": 0.57, "RPBE": 0.58}, "r²SCAN's_range": [0.53, 0.92], "r²SCAN's_standard_error": 0.06, "methods'_agreement_beyond_0.05_eV": {"on_each_member's_sign": {"agree": 6, "disagree": 0}, "on_each_pair's_order": {"agree": 7, "disagree": 2, "too_close_to_tell": 6}}}, "barrier_eV": {"count": 6, "mean": {"r²SCAN": 1.31, "PBEsol": 1.3, "RPBE": 1.21}, "r²SCAN's_range": [0.37, 2.09], "r²SCAN's_standard_error": 0.27, "methods'_agreement_beyond_0.05_eV": {"on_each_member's_sign": {"agree": 6, "disagree": 0}, "on_each_pair's_order": {"agree": 14, "disagree": 1}}}, "top_over_the_element_eV": {"count": 6, "mean": {"r²SCAN": 1.97, "PBEsol": 1.87, "RPBE": 1.79}, "r²SCAN's_range": [1.28, 2.7], "r²SCAN's_standard_error": 0.22, "methods'_agreement_beyond_0.05_eV": {"on_each_member's_sign": {"agree": 6, "disagree": 0}, "on_each_pair's_order": {"agree": 14, "disagree": 0, "too_close_to_tell": 1}}}}, "voids": [{"cell": 1, "took_the_site_of_a_host_atom": "Zr", "solution_energy_eV": {"r²SCAN": 0.53, "PBEsol": 0.38, "RPBE": 0.38}, "barrier_eV": {"r²SCAN": 1.74, "PBEsol": 1.71, "RPBE": 1.52}, "top_over_the_element_eV": {"r²SCAN": 2.27, "PBEsol": 2.08, "RPBE": 1.9}, "end_over_start_eV": {"r²SCAN": 0.0, "PBEsol": 0.0, "RPBE": 0.0}, "barrier_in_VASP_on_the_same_structures_eV": {"r²SCAN": 1.73}, "log10_of_the_hop's_rate_per_s": {"100 °C": {"r²SCAN": -10.7, "PBEsol": -10.2, "RPBE": -7.6, "spread": 3.1}, "400 °C": {"r²SCAN": 0.1, "PBEsol": 0.4, "RPBE": 1.8, "spread": 1.7}}, "in_r²SCAN": {"start's_distance_from_the_void_Å": 2.0, "at_the_start": {"neighbours": {"Cu": {"count": 5, "shortest_Å": 2.68, "mean_Å": 2.82}, "Zr": {"count": 10, "shortest_Å": 3.03, "mean_Å": 3.36}}, "charge_e": 1.07, "volume_Å³": 17.2, "moment_μB": 0.0, "atoms_near": "Cu 1.84 1.76 -0.86; Cu -1.93 1.95 0.11; Cu 0.32 2.33 1.48; Cu -0.51 -1.38 -2.46; Cu -2.28 0.51 -1.89; Zr -2.35 -1.81 -0.63; Zr -1.94 0.42 2.52; Zr 0.81 -0.58 3.12; Zr 2.54 -0.82 -1.91; Zr 2.64 -1.65 1.09; Zr 0.69 -3.19 -0.87; Zr -0.96 -2.67 1.88; Zr 2.75 1.12 1.68; Zr 0.44 1.34 -3.11"}, "host_atoms_displaced_over_1_Å_at_the_start": {"Cu": 5, "Zr": 3}, "rise_in_the_cell's_pressure_on_insertion_GPa": 1.49, "estimated_change_at_a_relaxed_volume_eV": {"solution_energy": -0.1, "barrier": -0.08}, "at_the_top": {"neighbours": {"Cu": {"count": 2, "shortest_Å": 2.84, "mean_Å": 3.0}, "Zr": {"count": 11, "shortest_Å": 2.69, "mean_Å": 3.26}}, "charge_e": null, "moment_μB": 0.0, "atoms_near": "Zr 0.10 -1.27 2.37; Zr 1.95 -1.44 -1.49; Cu 0.55 0.60 -2.72; Zr 0.05 2.73 -1.12; Zr -2.85 1.29 0.09; Cu -1.86 0.92 -2.38; Zr -1.22 -1.88 -2.30; Zr -0.90 2.20 2.19; Zr -2.65 -1.89 0.64; Zr 1.75 1.36 2.61; Zr -0.19 -3.45 -0.11"}, "moving_most_across_the_top": "Cu, 5.6 Å from the guest", "at_the_end": {"neighbours": {"Cu": {"count": 3, "shortest_Å": 2.63, "mean_Å": 2.9}, "Zr": {"count": 10, "shortest_Å": 2.75, "mean_Å": 3.26}}, "charge_e": 0.03, "volume_Å³": 21.5, "moment_μB": 0.0}, "jump_Å": 3.03, "neighbours_left_behind": 9, "other_atoms_that_moved_over_1_Å": ["Zr 3.0"], "band": [[0.0, 0.0], [0.2, 1.12], [0.3, 0.66], [0.3, 0.58], [0.4, 0.6], [0.5, 0.7], [1.4, 1.52], [2.3, 1.69], [2.5, 1.25], [2.7, 0.75], [3.0, 0.0]], "other_bands'_tops_eV": ["1.86", "2.06 (unfinished)", "2.24 (unfinished)"], "moved_with_spin": false, "rise_in_the_cell's_pressure_from_start_to_top_GPa": 0.53}}, {"cell": 1, "took_the_site_of_a_host_atom": "Zr", "solution_energy_eV": {"r²SCAN": 0.64, "PBEsol": 0.56, "RPBE": 0.55}, "barrier_eV": {"r²SCAN": 1.67, "PBEsol": 1.63, "RPBE": 1.58}, "top_over_the_element_eV": {"r²SCAN": 2.31, "PBEsol": 2.19, "RPBE": 2.13}, "end_over_start_eV": {"r²SCAN": -0.72, "PBEsol": -0.5, "RPBE": -0.5}, "log10_of_the_hop's_rate_per_s": {"100 °C": {"r²SCAN": -9.7, "PBEsol": -9.1, "RPBE": -8.4, "spread": 1.3}, "400 °C": {"r²SCAN": 0.6, "PBEsol": 1.0, "RPBE": 1.3, "spread": 0.7}}, "in_r²SCAN": {"start's_distance_from_the_void_Å": 2.2, "at_the_start": {"neighbours": {"Cu": {"count": 8, "shortest_Å": 2.63, "mean_Å": 2.89}, "Zr": {"count": 7, "shortest_Å": 3.22, "mean_Å": 3.33}}, "charge_e": 1.25, "volume_Å³": 16.2, "moment_μB": 0.0, "cell's_moment_μB": 1.5, "atoms_near": "Cu -1.63 0.51 -2.00; Cu 0.09 -1.35 2.27; Cu 0.04 -2.66 0.13; Cu 0.33 2.39 -1.39; Cu 2.10 -1.41 -1.43; Cu -0.12 -2.19 -2.27; Cu -3.15 0.41 -0.07; Cu -0.12 1.08 3.02; Zr 2.69 -1.40 1.08; Zr 2.89 1.20 -0.76; Zr 1.10 2.71 1.37; Zr -2.28 -0.32 2.47; Zr 0.86 0.38 -3.25; Zr -2.13 2.30 1.32; Zr -2.54 -2.13 -1.03"}, "host_atoms_displaced_over_1_Å_at_the_start": {"Cu": 1, "Zr": 4}, "rise_in_the_cell's_pressure_on_insertion_GPa": 1.66, "estimated_change_at_a_relaxed_volume_eV": {"solution_energy": -0.12, "barrier": -0.01}, "at_the_top": {"neighbours": {"Cu": {"count": 7, "shortest_Å": 2.57, "mean_Å": 3.06}, "Zr": {"count": 8, "shortest_Å": 2.76, "mean_Å": 3.26}}, "charge_e": 0.81, "volume_Å³": 17.7, "moment_μB": 0.0, "atoms_near": "Cu -2.27 -1.05 -0.60; Zr -0.72 -1.85 1.91; Cu 0.57 -0.95 -2.59; Zr -0.54 1.43 -2.40; Cu 1.62 -0.34 2.39; Zr 0.16 2.43 1.73; Zr 2.45 -1.60 -0.74; Cu 1.22 2.73 -0.78; Cu -2.74 -0.22 1.74; Cu 2.37 0.90 -2.04; Zr 3.07 1.11 0.72; Cu -1.40 3.21 -0.13; Cu 1.81 -2.67 1.50; Zr -3.26 1.30 -0.67"}, "moving_most_across_the_top": "the guest", "at_the_end": {"neighbours": {"Cu": {"count": 6, "shortest_Å": 2.67, "mean_Å": 2.86}, "Zr": {"count": 8, "shortest_Å": 2.93, "mean_Å": 3.27}}, "charge_e": 0.98, "volume_Å³": 17.4, "moment_μB": 0.0}, "jump_Å": 3.54, "neighbours_left_behind": 9, "other_atoms_that_moved_over_1_Å": ["Zr 3.4", "Zr 3.3", "Cu 3.3", "Zr 2.4", "Zr 1.5", "Zr 1.4", "Zr 1.3"], "band": [[0.0, 0.0], [0.1, 0.2], [0.3, 0.46], [0.8, 1.06], [1.4, 1.41], [2.1, 1.48], [2.5, 1.64], [3.1, 0.89], [3.4, 0.33], [3.5, -0.1], [3.5, -0.58]], "other_bands'_tops_eV": ["1.64", "1.75", "2.60 (unfinished)"], "moved_with_spin": false, "rise_in_the_cell's_pressure_from_start_to_top_GPa": 0.08}}, {"cell": 2, "took_the_site_of_a_host_atom": "Zr", "solution_energy_eV": {"r²SCAN": 0.92, "PBEsol": 0.54, "RPBE": 0.63}, "barrier_eV": {"r²SCAN": 0.37, "PBEsol": 0.54, "RPBE": 0.51}, "top_over_the_element_eV": {"r²SCAN": 1.28, "PBEsol": 1.07, "RPBE": 1.14}, "end_over_start_eV": {"r²SCAN": 0.12, "PBEsol": 0.46, "RPBE": 0.38}, "log10_of_the_hop's_rate_per_s": {"100 °C": {"r²SCAN": 7.9, "PBEsol": 5.6, "RPBE": 5.9, "spread": 2.3}, "400 °C": {"r²SCAN": 10.4, "PBEsol": 9.1, "RPBE": 9.3, "spread": 1.3}}, "in_r²SCAN": {"start's_distance_from_the_void_Å": 1.4, "at_the_start": {"neighbours": {"Cu": {"count": 5, "shortest_Å": 2.67, "mean_Å": 2.94}, "Zr": {"count": 9, "shortest_Å": 2.8, "mean_Å": 3.25}}, "charge_e": null, "moment_μB": 0.0, "cell's_moment_μB": 0.2, "atoms_near": "Cu 0.54 -2.46 0.89; Cu 0.50 2.49 -1.07; Zr -1.71 0.90 -2.02; Cu -2.86 -0.03 0.18; Zr 0.04 -0.61 2.83; Zr 2.78 1.17 -0.17; Cu -1.87 -1.99 1.58; Zr -1.76 -2.55 -0.96; Cu -0.07 -1.72 -2.77; Zr -1.95 2.45 0.94; Zr 1.34 0.49 -2.99; Zr 2.46 -1.91 -1.29; Zr 1.34 2.64 1.87"}, "host_atoms_displaced_over_1_Å_at_the_start": {"Zr": 2}, "rise_in_the_cell's_pressure_on_insertion_GPa": 1.12, "estimated_change_at_a_relaxed_volume_eV": {"solution_energy": -0.06, "barrier": -0.02}, "at_the_top": {"neighbours": {"Cu": {"count": 6, "shortest_Å": 2.58, "mean_Å": 3.03}, "Zr": {"count": 7, "shortest_Å": 2.73, "mean_Å": 3.03}}, "charge_e": null, "moment_μB": 0.0, "cell's_moment_μB": 1.8, "atoms_near": "Cu 0.12 -1.71 1.92; Cu -0.52 -1.06 -2.38; Zr -0.56 0.88 2.52; Zr 2.36 -1.23 -0.91; Zr -2.28 -1.82 -0.27; Zr -2.21 1.56 -1.19; Cu 0.00 2.96 -0.14; Zr 1.08 1.26 -2.48; Zr 2.38 1.86 0.59; Cu 0.13 -3.02 -0.67; Cu -3.08 0.81 1.11; Cu -2.29 -1.30 2.32"}, "moving_most_across_the_top": "the guest", "at_the_end": {"neighbours": {"Cu": {"count": 4, "shortest_Å": 2.64, "mean_Å": 2.98}, "Zr": {"count": 9, "shortest_Å": 2.8, "mean_Å": 3.21}}, "charge_e": null, "moment_μB": 0.3, "cell's_moment_μB": 2.6, "moment's_size_in_each_method_μB": {"r²SCAN": 0.3, "PBEsol": 0.0, "RPBE": 0.0}}, "jump_Å": 2.08, "neighbours_left_behind": 5, "other_atoms_that_moved_over_1_Å": ["Zr 1.9", "Zr 1.6", "Zr 1.2"], "band": [[0.0, 0.0], [0.2, 0.06], [0.4, 0.2], [0.8, 0.31], [1.1, 0.31], [1.4, 0.25], [1.6, 0.24], [1.8, 0.15], [2.1, 0.07]], "other_bands'_tops_eV": ["1.53", "0.79 (unfinished)", "1.18 (unfinished)"], "moved_with_spin": false, "rise_in_the_cell's_pressure_from_start_to_top_GPa": 0.2}}, {"cell": 2, "solution_energy_eV": {"r²SCAN": 0.76, "PBEsol": 0.7, "RPBE": 0.69}, "barrier_eV": {"r²SCAN": 0.79, "PBEsol": 0.77, "RPBE": 0.77}, "top_over_the_element_eV": {"r²SCAN": 1.56, "PBEsol": 1.47, "RPBE": 1.46}, "end_over_start_eV": {"r²SCAN": 0.27, "PBEsol": 0.29, "RPBE": 0.31}, "log10_of_the_hop's_rate_per_s": {"100 °C": {"r²SCAN": 2.2, "PBEsol": 2.6, "RPBE": 2.5, "spread": 0.4}, "400 °C": {"r²SCAN": 7.2, "PBEsol": 7.4, "RPBE": 7.4, "spread": 0.2}}, "in_r²SCAN": {"start's_distance_from_the_void_Å": 1.4, "at_the_start": {"neighbours": {"Cu": {"count": 6, "shortest_Å": 2.47, "mean_Å": 2.85}, "Zr": {"count": 9, "shortest_Å": 2.91, "mean_Å": 3.29}}, "charge_e": null, "moment_μB": 0.0, "cell's_moment_μB": 1.3, "atoms_near": "Cu 0.32 1.02 2.23; Cu -2.06 1.54 -0.94; Cu -0.17 0.91 -2.66; Cu 2.48 0.74 -1.22; Zr 0.94 -1.68 -2.19; Cu -2.21 -1.83 0.52; Zr 0.11 -3.02 0.80; Zr 0.88 2.92 -0.86; Zr -2.63 0.42 1.78; Zr -2.34 -0.85 -2.02; Zr 2.83 -1.63 0.21; Cu 1.83 -0.94 2.58; Zr -1.10 3.04 1.34"}, "host_atoms_displaced_over_1_Å_at_the_start": {"Cu": 1, "Zr": 2}, "rise_in_the_cell's_pressure_on_insertion_GPa": 1.64, "estimated_change_at_a_relaxed_volume_eV": {"solution_energy": -0.12, "barrier": 0.0}, "at_the_top": {"neighbours": {"Cu": {"count": 5, "shortest_Å": 2.53, "mean_Å": 2.73}, "Zr": {"count": 9, "shortest_Å": 2.75, "mean_Å": 3.32}}, "charge_e": null, "moment_μB": 0.0, "cell's_moment_μB": 1.7, "atoms_near": "Cu 0.02 -1.20 2.23; Cu 2.52 -0.24 -0.54; Cu -0.77 -0.47 -2.50; Cu -2.62 0.02 -0.78; Zr 0.91 2.59 -0.23; Zr 0.15 -2.64 -0.97; Zr -0.50 1.88 2.36; Cu -2.24 2.13 0.58; Zr -1.51 2.16 -1.93; Zr -2.61 -0.56 1.94; Zr 2.48 0.41 2.32"}, "moving_most_across_the_top": "Zr, 2.7 Å from the guest", "at_the_end": {"neighbours": {"Cu": {"count": 6, "shortest_Å": 2.52, "mean_Å": 2.87}, "Zr": {"count": 9, "shortest_Å": 2.86, "mean_Å": 3.35}}, "charge_e": null, "moment_μB": 0.1, "cell's_moment_μB": 2.6}, "jump_Å": 2.24, "neighbours_left_behind": 6, "other_atoms_that_moved_over_1_Å": ["Zr 2.1", "Cu 1.3", "Zr 1.3"], "band": [[0.0, 0.0], [0.1, 0.1], [0.2, 0.26], [0.4, 0.42], [0.7, 0.61], [1.1, 0.81], [1.4], [1.7, 0.76], [2.0, 0.56], [2.2, 0.47], [2.2, 0.39]], "other_bands'_tops_eV": ["0.97", "0.97", "1.73", "1.76 (unfinished)", "1.87 (unfinished)"], "moved_with_spin": false, "rise_in_the_cell's_pressure_from_start_to_top_GPa": 0.03}}, {"cell": 3, "took_the_site_of_a_host_atom": "Cu", "solution_energy_eV": {"r²SCAN": 0.55, "PBEsol": 0.5, "RPBE": 0.53}, "barrier_eV": {"r²SCAN": 1.17, "PBEsol": 1.13, "RPBE": 1.1}, "top_over_the_element_eV": {"r²SCAN": 1.72, "PBEsol": 1.63, "RPBE": 1.62}, "end_over_start_eV": {"r²SCAN": 0.59, "PBEsol": 0.63, "RPBE": 0.56}, "log10_of_the_hop's_rate_per_s": {"100 °C": {"r²SCAN": -3.0, "PBEsol": -2.4, "RPBE": -1.9, "spread": 1.1}, "400 °C": {"r²SCAN": 4.4, "PBEsol": 4.7, "RPBE": 4.9, "spread": 0.5}}, "in_r²SCAN": {"start's_distance_from_the_void_Å": 1.7, "at_the_start": {"neighbours": {"Cu": {"count": 8, "shortest_Å": 2.68, "mean_Å": 3.06}, "Zr": {"count": 7, "shortest_Å": 2.89, "mean_Å": 3.18}}, "charge_e": null, "moment_μB": 0.1, "cell's_moment_μB": 1.2, "atoms_near": "Cu -0.15 -2.62 0.55; Cu 1.95 -0.71 1.70; Cu -2.41 -1.29 0.53; Zr -2.45 1.44 -0.49; Zr 1.62 2.19 1.34; Zr 2.40 -1.70 -0.85; Cu -1.17 2.21 1.77; Zr 2.01 1.68 -1.61; Zr -0.68 -2.32 -1.98; Cu -0.58 1.83 -2.48; Cu -0.22 3.19 -0.42; Cu -1.83 -0.13 -2.84; Zr -0.39 0.39 3.39; Cu 0.18 -2.04 2.83"}, "host_atoms_displaced_over_1_Å_at_the_start": {"Cu": 1}, "rise_in_the_cell's_pressure_on_insertion_GPa": 1.67, "estimated_change_at_a_relaxed_volume_eV": {"solution_energy": -0.13, "barrier": -0.01}, "at_the_top": {"neighbours": {"Cu": {"count": 2, "shortest_Å": 2.62, "mean_Å": 2.71}, "Zr": {"count": 9, "shortest_Å": 2.77, "mean_Å": 3.21}}, "charge_e": 0.18, "volume_Å³": 20.9, "moment_μB": 0.0, "atoms_near": "Cu 0.37 0.45 2.56; Zr -2.23 -1.62 -0.27; Cu -1.86 -0.13 2.08; Zr 0.46 2.69 -0.62; Zr -0.50 0.42 -2.78; Zr 2.04 -2.22 -0.77; Zr 0.30 -2.29 2.16; Zr 2.55 0.67 -1.80; Zr 2.72 1.20 1.29; Cu -0.83 -2.40 -2.52; Cu -3.01 0.49 -1.88"}, "moving_most_across_the_top": "the guest", "at_the_end": {"neighbours": {"Cu": {"count": 4, "shortest_Å": 2.62, "mean_Å": 2.96}, "Zr": {"count": 9, "shortest_Å": 2.69, "mean_Å": 3.16}}, "charge_e": null, "moment_μB": 0.0, "cell's_moment_μB": 1.5}, "jump_Å": 2.87, "neighbours_left_behind": 9, "other_atoms_that_moved_over_1_Å": ["Cu 3.2", "Zr 2.5", "Cu 1.7", "Zr 1.7", "Cu 1.6", "Cu 1.2"], "band": [[0.0, 0.0], [0.1, 0.24], [0.7, 0.62], [1.0, 0.67], [1.2, 0.96], [1.9, 1.19], [2.5, 1.12], [2.8], [2.9, 0.7], [2.9, 0.54], [2.9, 0.52]], "other_bands'_tops_eV": ["1.78 (unfinished)", "2.54 (unfinished)"], "moved_with_spin": false, "rise_in_the_cell's_pressure_from_start_to_top_GPa": 0.05}}, {"cell": 3, "took_the_site_of_a_host_atom": "Zr", "solution_energy_eV": {"r²SCAN": 0.6, "PBEsol": 0.75, "RPBE": 0.71}, "barrier_eV": {"r²SCAN": 2.09, "PBEsol": 2.05, "RPBE": 1.79}, "top_over_the_element_eV": {"r²SCAN": 2.7, "PBEsol": 2.8, "RPBE": 2.5}, "end_over_start_eV": {"r²SCAN": 1.0, "PBEsol": 0.72, "RPBE": 0.78}, "log10_of_the_hop's_rate_per_s": {"100 °C": {"r²SCAN": -15.4, "PBEsol": -14.8, "RPBE": -11.3, "spread": 4.1}, "400 °C": {"r²SCAN": -2.5, "PBEsol": -2.2, "RPBE": -0.2, "spread": 2.3}}, "in_r²SCAN": {"start's_distance_from_the_void_Å": 1.8, "at_the_start": {"neighbours": {"Cu": {"count": 5, "shortest_Å": 2.58, "mean_Å": 2.91}, "Zr": {"count": 9, "shortest_Å": 2.91, "mean_Å": 3.27}}, "charge_e": null, "moment_μB": 0.0, "cell's_moment_μB": 1.0, "atoms_near": "Cu -0.49 0.40 -2.50; Cu 1.13 1.96 -1.43; Cu -1.95 1.04 1.71; Zr 0.55 0.93 2.71; Zr -0.11 -2.80 -0.92; Zr -2.21 -1.68 1.34; Zr 2.91 0.56 0.95; Cu -3.16 0.56 -0.35; Zr 0.67 -2.27 2.25; Cu 1.13 2.94 0.87; Zr -1.54 2.99 -0.38; Zr 2.65 -0.18 -2.11; Zr -2.56 -1.24 -2.13"}, "host_atoms_displaced_over_1_Å_at_the_start": {"Cu": 3, "Zr": 1}, "rise_in_the_cell's_pressure_on_insertion_GPa": 1.69, "estimated_change_at_a_relaxed_volume_eV": {"solution_energy": -0.13, "barrier": -0.12}, "at_the_top": {"neighbours": {"Cu": {"count": 4, "shortest_Å": 2.65, "mean_Å": 2.92}, "Zr": {"count": 8, "shortest_Å": 2.79, "mean_Å": 3.23}}, "charge_e": 0.55, "volume_Å³": 20.0, "moment_μB": 0.0, "cell's_moment_μB": 0.8, "atoms_near": "Cu -0.67 1.78 -1.85; Cu 1.26 -1.03 2.13; Zr -1.63 0.56 2.19; Cu -0.58 2.73 0.44; Zr 0.60 -0.47 -2.77; Zr 1.38 -2.61 -0.36; Zr 1.96 2.32 -1.18; Zr -0.96 -2.64 1.74; Zr -1.79 -2.56 -1.27; Zr 3.02 1.01 1.47; Cu -2.18 0.02 -2.75"}, "moving_most_across_the_top": "Cu, 3.7 Å from the guest", "at_the_end": {"neighbours": {"Cu": {"count": 5, "shortest_Å": 2.6, "mean_Å": 2.86}, "Zr": {"count": 8, "shortest_Å": 2.98, "mean_Å": 3.16}}, "charge_e": 0.67, "volume_Å³": 18.3, "moment_μB": 0.0}, "jump_Å": 2.67, "neighbours_left_behind": 6, "other_atoms_that_moved_over_1_Å": ["Zr 2.3", "Cu 2.2", "Cu 2.2", "Cu 2.0", "Cu 1.8", "Cu 1.7", "Cu 1.6", "Cu 1.5", "Zr 1.5", "Cu 1.5", "Zr 1.5", "Cu 1.5", "Cu 1.4", "Zr 1.4", "Zr 1.4", "Cu 1.4", "Zr 1.4", "Zr 1.3", "Cu 1.3", "Cu 1.2", "Cu 1.2", "Cu 1.0", "Zr 1.0"], "band": [[0.0, 0.0], [0.3, 0.91], [0.3, 0.54], [0.5, 1.04], [0.7, 1.58], [1.9, 2.08], [2.0, 1.81], [1.5, 1.43], [2.4, 1.74], [2.5, 1.19], [2.7, 1.02]], "proposed_paths_that_gave_no_band": 1, "moved_with_spin": false, "rise_in_the_cell's_pressure_from_start_to_top_GPa": 0.68}}], "run_times": ["a search for paths on the learned potential PET-MAD-S 1.6 (101 atoms): 4,110 s on 16 vCPUs (Intel Xeon).", "r²SCAN relaxations and elastic bands in our DFT code, for a guest in a void, 14 runs (101 atoms): 37 to 145 s each on one H100.", "searches for saddles and their ends with a learned potential, and not DFT, 7 runs (101 atoms): 18 to 112 s each on one shared H100.", "searches for lower electronic states, and single points in r²SCAN, PBEsol and RPBE, in our DFT code, 7 runs (100 to 101 atoms): 48 to 303 s each on one H100.", "a search for paths on the learned potential PET-MAD-S 1.6, 3 runs (101 atoms): 1,324 to 2,299 s each on 4 vCPUs (AMD EPYC, Intel Xeon).", "r²SCAN relaxation of an element's crystal in our DFT code (2 atoms): 12 s on 8 vCPUs (AMD EPYC).", "PBEsol relaxation of an element's crystal in our DFT code (2 atoms): 8 s on 8 vCPUs (AMD EPYC).", "RPBE relaxation of an element's crystal in our DFT code (2 atoms): 9 s on 8 vCPUs (AMD EPYC).", "searches for lower electronic states, and single points in r²SCAN, PBEsol and RPBE, in our DFT code, 2 runs (100 atoms): 63 to 140 s each on one H200."]}